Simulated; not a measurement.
{"formula": "Na3OCl", "space_group": "Pm-3m", "property": "point defect", "of": {"defect": "Ce on Na's site"}, "method": {"name": "HSE06 supercell at one k-point, with the atoms held where r²SCAN left them after a search in PBEsol, and corrected for its size", "program": "VASP 6.6.1, with our DFT code for the band gap and the permittivities, and pydefect 0.10.1 for the correction", "known_error": "Levels of a 4f shell weren't checked against measurement, but in r²SCAN Eu's lay 1.1 and 2.9 eV nearer the valence band, in two crystals, than an empirical model of spectra puts them."}, "notes": ["VASP then ran HSE06 on four of the defect's structures and on the perfect cell, with the atoms held. Those are the states that were stable in r²SCAN or might become so, with any other spin that lay lowest in PBEsol but that neither of the two could hold, and the hybrid hasn't tested any other charge. The valence-band top is the perfect cell's highest level, moved by r²SCAN's step from its k-point to the true top, and the gap of 3.6 eV is HSE06's by our DFT code.", "Where Ce has a partly filled d or f shell, its levels are less sure, since its structures and spins come from semilocal functionals, and a hybrid too can misplace such a shell. Spin–orbit coupling is left out, though it is strong in the f shell of Ce.", "Each charge's spin was chosen at a k-point that splits degenerate levels, and in PBEsol unless another came close there, so a higher one may be the true one. Only the nearest neighbours are listed, so longer bonds may be left out.", "The remaining notes are on the crystal's structure and ground state.", "The gap in r²SCAN is typically 20 to 30% too narrow, by our tests."], "caution": "Some of these results are doubtful; see the notes after them.", "structure": {"cell": {"a": 4.466}, "sites": [["Na", "3c", 0, 0.5, 0.5], ["O", "1b", 0.5, 0.5, 0.5], ["Cl", "1a", 0, 0, 0]], "relaxed_in": "r²SCAN", "starting_structure": "a measured one from the Crystallography Open Database"}, "values": {"host_band_gap_eV": 3.58, "stable_charges": [3, 2, 1, 0], "further_charges_may_be_stable": true, "transition_levels": [{"charges": "+3/+2", "above_valence_band_eV": 0.58, "below_conduction_band_eV": 3.0}, {"charges": "+2/+1", "above_valence_band_eV": 3.51, "below_conduction_band_eV": 0.07}, {"charges": "+1/0", "above_valence_band_eV": null, "below_conduction_band_eV": null}]}, "ground_state": {"method": "r²SCAN", "program": "our DFT code", "energy_above_hull_meV_per_atom": 7, "magnetic_order": "none"}, "notes_on_the_results": {"notes": ["Charges from +3 to −1 were calculated, in a supercell of 50 atoms whose images lie 10.0 Å apart. There, at one mean-value k-point, away from Γ, VASP relaxed 19 defect structures with PBEsol, and then, with r²SCAN, the best at each charge that the defect held. A relaxation stops, often at its first step in the second functional, once it is predicted to gain under 4 meV more in the first or 8 meV in the second, and that gain is counted. One that runs out of steps may have up to 50 meV left. The size correction (after Kumagai and Oba) uses a static permittivity of 14.5.", "As the Fermi level rises through the gap, the defect's charge goes from +3 to +2, then +1, then 0. (+3/+2) lies 0.58 eV above the valence-band top and 3.00 eV below the conduction-band bottom. (+2/+1) lies 3.51 eV above the valence-band top and 0.07 eV below the conduction-band bottom. (+1/0) isn't settled: at a charge of 0, a further electron may well be held like the one before it, but this method can't show by how much. It isn't known whether the defect can turn negative.", "Counting from the valence-band top, the study from r²SCAN's energies, in the same gap, has (+3/+2) at 0.87 eV; (+2/+1) at 3.40 eV; (+1/0) not settled.", "At a charge of +3, it has 2 O at 2.01 Å, where Na had 2 O at 2.23 Å. At a charge of +2, with one unpaired electron and 96% of the atoms' spin on one Ce, it has 2 O at 2.17 Å and 4 Cl at 2.94 Å, where Na had 2 O at 2.23 Å. At a charge of +1, with two unpaired electrons and 89% of the atoms' spin on one Ce, it has 2 O at 2.21 Å and 1 Cl at 3.04 Å, where Na had 2 O at 2.23 Å and 1 Cl at 3.16 Å, and lies 0.3 Å off the site.", "In HSE06 some of the charge is in a band at a charge of 0, so that state is left out.", "At a charge of +3, HSE06 leaves a force of 0.7 eV/Å, net of any in the perfect cell, on an atom, so that state might gain up to some tenths of an eV by relaxing.", "These further numbers aren't settled. A state at a charge of 0 isn't counted, since some of the charge is in a band. If it is counted, then by HSE06's own states, at +3, +2, +1 and 0, (+1/0) lies 0.30 eV inside the conduction band. The energy of so spread an electron depends on the cell. At its one k-point, the perfect crystal's lowest empty level lies 0.66 eV above the conduction-band bottom, and the electron gains up to 0.15 eV by exchange with itself.", "In the study in r²SCAN, the last hole at a charge of +3 is bound hardly more deeply, if at all, than one that traps itself in the perfect crystal, which gains 0.96 eV with its self-interaction avoided. So it may belong or pass to the host, and that charge may not be stable. HSE06 often makes so wide a gap too narrow, by a few tenths of an eV or, in the widest, by over 2 eV, so levels may lie further from one edge or both than is given, and one just inside the true gap may be missed.", "Another form of this crystal is 3 meV per atom lower, so this one may be unstable to a distortion that this supercell can't hold."]}, "run_times": {"this_property": ["Our DFT code, r²SCAN single point, 2 runs (5 atoms): 3 s (500 k-points) and 4 s (5×5×5 k-mesh) on 4 vCPUs (Intel Xeon).", "Our DFT code, HSE06 single point with band energies (5 atoms, 5×5×5 k-mesh, bands at 2 k-points): 6 s on 16 vCPUs (AMD EPYC).", "Our DFT code, r²SCAN single point with band energies (5 atoms, 256 k-points, bands at 4 k-points): 5 s on 4 vCPUs (Intel Xeon).", "Our DFT code, r²SCAN DFPT Γ-point phonons, permittivity and Born charges with their ground state (5 atoms, 256 k-points, further k-points of its own for the field's response): 31 s on 4 vCPUs (AMD EPYC).", "pydefect, finite-size charge corrections, 24 runs: 1 to 4 s each on 4 vCPUs, summing to 64 s.", "Its runs, timed or not, include those on the perfect crystal, and the semilocal search for the defect's structures."]}}